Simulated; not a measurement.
{"formula": "Sb2S3", "space_group": "P2_1/c", "property": "band gap", "method": {"name": "HSE06, without phonons or spin–orbit coupling, but for the values that name the coupling", "program": "dft", "known_error": "In our tests on 150 semiconductors to which it gave 1 to 4 eV, HSE06 missed the measured gap by 0.3 eV on average, and was up to about 1 eV too narrow in ionic ones."}, "notes": ["HSE06's band edges were sought on its k-mesh, at points where the ground state's bands lie at or near their edges, and where its own levels pointed to a narrower gap. So a place that symmetry doesn't fix is usually taken from those bands, and is only rough.", "The change that spin–orbit coupling makes to the gap is from HSE06 made self-consistent with it.", "Coordinates of k are in the reciprocal axes of the conventional cell."], "caution": "The crystal's structure or ground state is in some doubt; see the notes after the results.", "structure": {"cell": {"a": 4.248, "b": 9.823, "c": 13.172, "beta": 108.32}, "sites": [["Sb", "4e", 0.1125, 0.1781, 0.4885], ["Sb", "4e", 0.3911, 0.1751, 0.7625], ["S", "4e", 0.0843, 0.6071, 0.6017], ["S", "4e", 0.3576, 0.1018, 0.348], ["S", "4e", 0.4101, 0.7072, 0.3767]], "relaxed_in": "r²SCAN+rVV10", "starting_structure": "a calculated one from the Open Quantum Materials Database"}, "values": {"band_gap_eV": 2.22, "gap_type": "indirect", "valence_top_at": "near k = (0.29, 0.02, −0.19)", "conduction_bottom_at": "Γ", "least_direct_gap_eV": 2.28, "least_direct_gap_at": "Γ", "band_gap_with_spin_orbit_eV": 2.19, "least_direct_gap_with_spin_orbit_eV": 2.24}, "measured": ["Measured on Sb2S3 (Pnma): band gap 1.78 eV (direct).", "Measured on Sb2S3 (antimonite, Pnma): band gap 1.7 eV.", "Measured on Sb2S3 (orthorhombic): band gap 1.7 eV (0 K, approximate).", "Measured on Sb2S3 (Pnma): smallest direct gap 1.72 eV (single crystal, direct, optical absorption)."], "ground_state": {"method": "r²SCAN+rVV10", "program": "dft", "energy_above_hull_meV_per_atom": 34, "band_gap_eV": 1.77, "band_gap_with_spin_orbit_eV": 1.74, "magnetic_order": "none"}, "notes_on_the_results": {"notes": ["The remaining notes are on the crystal's structure and ground state.", "The crystal lies 34 meV per atom above another structure of this formula, one from the Materials Project in space group Pnma, whose strongest bonds, judged by their lengths, form chains."]}, "run_times": {"this_property": ["HSE06 single point with band energies (20 atoms, 24 k-points, bands at 5 k-points): 30 s on 32 vCPUs (AMD EPYC).", "HSE06 single point with band energies (20 atoms, 8 k-points, bands at 1 k-point): 19 s on 16 vCPUs (AMD EPYC).", "HSE06+SOC single point with band energies (20 atoms, 8 k-points, bands at 1 k-point): 1.7 min on 32 vCPUs (AMD EPYC).", "Together these used 75 vCPU-minutes."]}}